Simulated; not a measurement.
{"series": "Added H atoms in amorphous In–Mg oxide (In:Mg = 5:1)", "what_changes": "the site", "about": "These values are gathered from the members' own records, and the series may have further members that aren't given here. A pair of members is compared in the methods that have both. The methods disagree on it if two put it in opposite orders, each by more than any stated margin, and it's otherwise too close to tell if one is within that margin. Signs are counted likewise. A percentage is null where the mean size is within the margin. Agreement between methods doesn't show that they're right.", "quantities": [{"quantity": "the level (+1/−1) from the conduction edge, in eV", "methods_and_checks": ["Plane-wave PAW DFT, in periodic amorphous cells of 52 to 72 metal atoms that a learned potential quenched and r²SCAN relaxed. r²SCAN found the structures, and the hybrids are single points there. DD-PBE0 has 1/ε∞ of exact exchange, and HISS is a double range-separated hybrid. \"HSE06, relaxed\" is no single point, but has each structure converged again in HSE06. At each charge DFT relaxed starting structures about the site, and for a full shell that stayed there a learned potential proposed more. The lowest form at the site was taken, which needn't be the lowest in the cell. Where hops were searched, it then settled, step by step, into any lower minimum that it reaches with its electrons kept, either over less than 0.2 eV or, if that minimum is no hop away, by a way no higher than its lowest hop. Values are for the settled form unless they say otherwise. H was searched throughout one sphere, of radius 3.5 Å about an O, so its forms lie at different places. At +1 it's a hydroxyl. At −1 it was searched as H⁻ on metal, and separately as a hydroxyl beside two electrons that metals trap within 4.2 Å of the H, and a level takes the lower of those in each method unless it says otherwise. That second search mostly began by drawing two metals together as the O between them made way, or by making room for a lone pair on any Sn, Sb or Ge. It had no learned potential, hops or settling, so how fast its form arises is unknown, and charge 0 wasn't started from it. A formation energy has the Fermi level at the conduction edge, counts O from ½O₂ and H from ½H₂ at rest, and has Kumagai and Oba's correction for a charge's images. A level (q/q′) is the Fermi level at which those charges tie. Levels are counted from the same method's conduction edge in the perfect cell, with its atoms at rest, so a negative one is in the gap and a positive one in the band. A site that has no such form, as one that traps nothing, has no value. A random sample of defects was repeated, across some tens of amorphous oxides of In or Sn with various other cations. From each method's conduction edge, 136 levels lay on average 0.53 eV higher in r²SCAN than in the RPA with G₀W₀'s edge, and 0.38 higher in HSE06 (20 and 14% of G₀W₀'s gap). DD-PBE0's and HISS's differed from the RPA's by 2 and 4% of it (root mean squares), though their gaps are 19 and 23% wider. None of those was a one-electron level, or that of a hydroxyl's own search. Shallow forms may ionise in a larger cell. Nothing that this method gives for defects in this film has been checked against measurements. Against six measured amorphous oxides with Sn or Mg, HSE06's gaps were on average 31% too narrow, and HISS's and DD-PBE0's 12 and 15% off (root mean squares). What follows is of the same method in oxides of In, Ga and Zn alone. We found no measured thermodynamic level or formation energy of this defect in an amorphous film, so those and their trends with composition are unchecked. r²SCAN and HSE06 make H a shallow donor in crystalline ZnO, In₂O₃ and β-Ga₂O₃, as H or muonium is observed to be, while DD-PBE0 and HISS put its (+1/−1) level 0.3 eV under β-Ga₂O₃'s conduction edge. In dense amorphous InGaZnO₄ each method makes the lowest H⁺ stabler than the lowest H⁻ up to the conduction edge, in all eight cells, and in HSE06 no neutral atom was stable at any of 58 sites, as measured carriers and muons imply. A hydroxyl beside two trapped electrons, which was searched after that check, is stabler than the cell's lowest H⁺ at the edge in one of them in DD-PBE0 and HISS, and in none in r²SCAN or HSE06. With no bar set, H⁻'s filled level there (at the 50 or so sites where it stood out from the valence band) was on average 27% shallower in HSE06 than a measured state that grows with H but may be OH's, and 3 to 6% deeper in HISS and DD-PBE0. Five of hydrogen's harmonic wavenumbers in crystalline ZnO and In₂O₃ were 5.3% from measured ones in r²SCAN (root mean square, with the stretches' anharmonicity taken out), which just misses our bar of 5%. HSE06's gap of amorphous InGaZnO₄ is 21% under measured ones, and DD-PBE0's and HISS's are 8 to 9% over."], "members": [{"member": "cell 1, site 107", "note": "Its trapped form is shallow in r²SCAN.", "r²SCAN": 1.13, "HSE06": 1.04, "DD-PBE0": 0.73, "HISS": 0.78, "HSE06, relaxed": 1.0}, {"member": "cell 1, site 112", "note": "Its trapped form is shallow in r²SCAN.", "r²SCAN": 1.31, "HSE06": 1.22, "DD-PBE0": 0.91, "HISS": 1.01, "HSE06, relaxed": 1.18}, {"member": "cell 1, site 78", "note": "Its trapped form is shallow in r²SCAN.", "r²SCAN": 0.91, "HSE06": 0.82, "DD-PBE0": 0.51, "HISS": 0.59, "HSE06, relaxed": 0.79}, {"member": "cell 2, site 110", "r²SCAN": 1.49, "HSE06": 1.42, "DD-PBE0": 1.1, "HISS": 1.08, "HSE06, relaxed": 1.38}, {"member": "cell 2, site 135", "r²SCAN": 1.26, "HSE06": 1.03, "DD-PBE0": 0.72, "HISS": 0.65, "HSE06, relaxed": 1.0}, {"member": "cell 2, site 90", "note": "Its trapped form is shallow in r²SCAN.", "r²SCAN": 1.28, "HSE06": 1.18, "DD-PBE0": 0.87, "HISS": 0.97}, {"member": "cell 3, site 125", "r²SCAN": 1.23, "HSE06": 1.0, "DD-PBE0": 0.69, "HISS": 0.64, "HSE06, relaxed": 0.98}, {"member": "cell 3, site 134", "r²SCAN": 1.28, "HSE06": 1.16, "DD-PBE0": 0.85, "HISS": 0.9, "HSE06, relaxed": 1.13}, {"member": "cell 3, site 144", "r²SCAN": 1.04, "HSE06": 1.05, "DD-PBE0": 0.74, "HISS": 0.82, "HSE06, relaxed": 0.97}, {"member": "cell 4, site 100", "note": "Its trapped form is shallow in r²SCAN.", "r²SCAN": 0.79, "HSE06": 0.68, "DD-PBE0": 0.37, "HISS": 0.43, "HSE06, relaxed": 0.65}, {"member": "cell 4, site 144", "note": "Its trapped form is shallow in r²SCAN.", "r²SCAN": 0.91, "HSE06": 0.75, "DD-PBE0": 0.44, "HISS": 0.45, "HSE06, relaxed": 0.71}, {"member": "cell 4, site 82", "note": "Its trapped form is shallow in r²SCAN.", "r²SCAN": 1.03, "HSE06": 0.89, "DD-PBE0": 0.59, "HISS": 0.65, "HSE06, relaxed": 0.84}, {"member": "cell 5, site 129", "r²SCAN": 0.96, "HSE06": 0.9, "DD-PBE0": 0.58, "HISS": 0.67, "HSE06, relaxed": 0.84}, {"member": "cell 5, site 135", "r²SCAN": 1.45, "HSE06": 1.34, "DD-PBE0": 1.02, "HISS": 0.99, "HSE06, relaxed": 1.31}, {"member": "cell 5, site 78", "note": "Its trapped form is shallow in r²SCAN.", "r²SCAN": 1.05, "HSE06": 0.93, "DD-PBE0": 0.62, "HISS": 0.68, "HSE06, relaxed": 0.88}, {"member": "cell 6, site 110", "r²SCAN": 1.4, "HSE06": 1.29, "DD-PBE0": 0.98, "HISS": 0.9, "HSE06, relaxed": 1.26}, {"member": "cell 6, site 115", "note": "Its trapped form is shallow in r²SCAN.", "r²SCAN": 1.18, "HSE06": 1.12, "DD-PBE0": 0.82, "HISS": 0.96, "HSE06, relaxed": 1.08}, {"member": "cell 6, site 125", "note": "Its trapped form is shallow in r²SCAN.", "r²SCAN": 1.07, "HSE06": 0.96, "DD-PBE0": 0.65, "HISS": 0.76, "HSE06, relaxed": 0.92}], "agreement": {"margin": 0.05, "all methods": {"on_each_member's_sign": {"agree": 18, "disagree": 0}, "on_each_pair's_order": {"agree": 101, "disagree": 11, "too_close_to_tell": 41}}, "HSE06 against r²SCAN": {"on_each_member's_sign": {"agree": 18, "disagree": 0}, "on_each_pair's_order": {"agree": 121, "disagree": 1, "too_close_to_tell": 31}, "mean_difference": -0.111, "mean_absolute_difference_as_percent_of_the_mean_size": 9.7, "mean_absolute_difference_in_changes_between_members_as_percent_of_their_mean_size": 26.1}, "DD-PBE0 against r²SCAN": {"on_each_member's_sign": {"agree": 18, "disagree": 0}, "on_each_pair's_order": {"agree": 120, "disagree": 1, "too_close_to_tell": 32}, "mean_difference": -0.421, "mean_absolute_difference_as_percent_of_the_mean_size": 36.5, "mean_absolute_difference_in_changes_between_members_as_percent_of_their_mean_size": 25.6}, "HISS against r²SCAN": {"on_each_member's_sign": {"agree": 18, "disagree": 0}, "on_each_pair's_order": {"agree": 102, "disagree": 11, "too_close_to_tell": 40}, "mean_difference": -0.38, "mean_absolute_difference_as_percent_of_the_mean_size": 32.9, "mean_absolute_difference_in_changes_between_members_as_percent_of_their_mean_size": 53.5}, "HSE06, relaxed against r²SCAN": {"on_each_member's_sign": {"agree": 17, "disagree": 0}, "on_each_pair's_order": {"agree": 108, "disagree": 1, "too_close_to_tell": 27}, "mean_difference": -0.151, "mean_absolute_difference_as_percent_of_the_mean_size": 13.2, "mean_absolute_difference_in_changes_between_members_as_percent_of_their_mean_size": 23.2}}}, {"quantity": "the level (+1/−1) from the conduction edge once each charge has made the most downhill of its lowest few hops, if any, in eV", "methods_and_checks": ["Plane-wave PAW DFT, in periodic amorphous cells of 52 to 72 metal atoms that a learned potential quenched and r²SCAN relaxed. r²SCAN found the structures, and the hybrids are single points there. DD-PBE0 has 1/ε∞ of exact exchange, and HISS is a double range-separated hybrid. \"HSE06, relaxed\" is no single point, but has each structure converged again in HSE06. At each charge DFT relaxed starting structures about the site, and for a full shell that stayed there a learned potential proposed more. The lowest form at the site was taken, which needn't be the lowest in the cell. Where hops were searched, it then settled, step by step, into any lower minimum that it reaches with its electrons kept, either over less than 0.2 eV or, if that minimum is no hop away, by a way no higher than its lowest hop. Values are for the settled form unless they say otherwise. H was searched throughout one sphere, of radius 3.5 Å about an O, so its forms lie at different places. At +1 it's a hydroxyl. At −1 it was searched as H⁻ on metal, and separately as a hydroxyl beside two electrons that metals trap within 4.2 Å of the H, and a level takes the lower of those in each method unless it says otherwise. That second search mostly began by drawing two metals together as the O between them made way, or by making room for a lone pair on any Sn, Sb or Ge. It had no learned potential, hops or settling, so how fast its form arises is unknown, and charge 0 wasn't started from it. A formation energy has the Fermi level at the conduction edge, counts O from ½O₂ and H from ½H₂ at rest, and has Kumagai and Oba's correction for a charge's images. A level (q/q′) is the Fermi level at which those charges tie. Levels are counted from the same method's conduction edge in the perfect cell, with its atoms at rest, so a negative one is in the gap and a positive one in the band. A site that has no such form, as one that traps nothing, has no value. A random sample of defects was repeated, across some tens of amorphous oxides of In or Sn with various other cations. From each method's conduction edge, 136 levels lay on average 0.53 eV higher in r²SCAN than in the RPA with G₀W₀'s edge, and 0.38 higher in HSE06 (20 and 14% of G₀W₀'s gap). DD-PBE0's and HISS's differed from the RPA's by 2 and 4% of it (root mean squares), though their gaps are 19 and 23% wider. None of those was a one-electron level, or that of a hydroxyl's own search. Shallow forms may ionise in a larger cell. Nothing that this method gives for defects in this film has been checked against measurements. Against six measured amorphous oxides with Sn or Mg, HSE06's gaps were on average 31% too narrow, and HISS's and DD-PBE0's 12 and 15% off (root mean squares). What follows is of the same method in oxides of In, Ga and Zn alone. We found no measured thermodynamic level or formation energy of this defect in an amorphous film, so those and their trends with composition are unchecked. r²SCAN and HSE06 make H a shallow donor in crystalline ZnO, In₂O₃ and β-Ga₂O₃, as H or muonium is observed to be, while DD-PBE0 and HISS put its (+1/−1) level 0.3 eV under β-Ga₂O₃'s conduction edge. In dense amorphous InGaZnO₄ each method makes the lowest H⁺ stabler than the lowest H⁻ up to the conduction edge, in all eight cells, and in HSE06 no neutral atom was stable at any of 58 sites, as measured carriers and muons imply. A hydroxyl beside two trapped electrons, which was searched after that check, is stabler than the cell's lowest H⁺ at the edge in one of them in DD-PBE0 and HISS, and in none in r²SCAN or HSE06. With no bar set, H⁻'s filled level there (at the 50 or so sites where it stood out from the valence band) was on average 27% shallower in HSE06 than a measured state that grows with H but may be OH's, and 3 to 6% deeper in HISS and DD-PBE0. Five of hydrogen's harmonic wavenumbers in crystalline ZnO and In₂O₃ were 5.3% from measured ones in r²SCAN (root mean square, with the stretches' anharmonicity taken out), which just misses our bar of 5%. HSE06's gap of amorphous InGaZnO₄ is 21% under measured ones, and DD-PBE0's and HISS's are 8 to 9% over."], "members": [{"member": "cell 1, site 107", "note": "Its trapped form is shallow in r²SCAN.", "r²SCAN": 1.13, "HSE06": 1.04, "DD-PBE0": 0.73, "HISS": 0.78, "HSE06, relaxed": 1.0}, {"member": "cell 1, site 112", "note": "Its trapped form is shallow in r²SCAN.", "r²SCAN": 1.31, "HSE06": 1.22, "DD-PBE0": 0.91, "HISS": 1.01, "HSE06, relaxed": 1.18}, {"member": "cell 1, site 78", "note": "Its trapped form is shallow in r²SCAN.", "r²SCAN": 0.84, "HSE06": 0.71, "DD-PBE0": 0.39, "HISS": 0.42, "HSE06, relaxed": 0.67}, {"member": "cell 2, site 110", "r²SCAN": 1.49, "HSE06": 1.42, "DD-PBE0": 1.1, "HISS": 1.08, "HSE06, relaxed": 1.38}, {"member": "cell 2, site 135", "r²SCAN": 1.26, "HSE06": 1.03, "DD-PBE0": 0.72, "HISS": 0.65, "HSE06, relaxed": 1.0}, {"member": "cell 2, site 90", "note": "Its trapped form is shallow in r²SCAN.", "r²SCAN": 1.32, "HSE06": 1.21, "DD-PBE0": 0.91, "HISS": 1.01}, {"member": "cell 3, site 125", "r²SCAN": 1.23, "HSE06": 1.0, "DD-PBE0": 0.69, "HISS": 0.64, "HSE06, relaxed": 0.98}, {"member": "cell 3, site 134", "r²SCAN": 1.28, "HSE06": 1.16, "DD-PBE0": 0.85, "HISS": 0.9, "HSE06, relaxed": 1.13}, {"member": "cell 3, site 144", "r²SCAN": 1.04, "HSE06": 1.05, "DD-PBE0": 0.74, "HISS": 0.82, "HSE06, relaxed": 0.97}, {"member": "cell 4, site 100", "note": "Its trapped form is shallow in r²SCAN.", "r²SCAN": 0.79, "HSE06": 0.68, "DD-PBE0": 0.37, "HISS": 0.43, "HSE06, relaxed": 0.65}, {"member": "cell 4, site 144", "note": "Its trapped form is shallow in r²SCAN.", "r²SCAN": 0.91, "HSE06": 0.75, "DD-PBE0": 0.44, "HISS": 0.45, "HSE06, relaxed": 0.71}, {"member": "cell 4, site 82", "note": "Its trapped form is shallow in r²SCAN.", "r²SCAN": 1.13, "HSE06": 0.98, "DD-PBE0": 0.68, "HISS": 0.74, "HSE06, relaxed": 0.93}, {"member": "cell 5, site 129", "r²SCAN": 0.96, "HSE06": 0.9, "DD-PBE0": 0.58, "HISS": 0.67, "HSE06, relaxed": 0.84}, {"member": "cell 5, site 135", "r²SCAN": 1.45, "HSE06": 1.34, "DD-PBE0": 1.02, "HISS": 0.99, "HSE06, relaxed": 1.31}, {"member": "cell 5, site 78", "note": "Its trapped form is shallow in r²SCAN.", "r²SCAN": 1.07, "HSE06": 1.0, "DD-PBE0": 0.7, "HISS": 0.8, "HSE06, relaxed": 0.97}, {"member": "cell 6, site 110", "r²SCAN": 1.06, "HSE06": 0.89, "DD-PBE0": 0.59, "HISS": 0.56, "HSE06, relaxed": 0.84}, {"member": "cell 6, site 115", "note": "Its trapped form is shallow in r²SCAN.", "r²SCAN": 1.22, "HSE06": 1.07, "DD-PBE0": 0.77, "HISS": 0.81, "HSE06, relaxed": 1.03}, {"member": "cell 6, site 125", "note": "Its trapped form is shallow in r²SCAN.", "r²SCAN": 1.07, "HSE06": 0.92, "DD-PBE0": 0.63, "HISS": 0.68, "HSE06, relaxed": 0.89}], "agreement": {"margin": 0.05, "all methods": {"on_each_member's_sign": {"agree": 18, "disagree": 0}, "on_each_pair's_order": {"agree": 108, "disagree": 11, "too_close_to_tell": 34}}, "HSE06 against r²SCAN": {"on_each_member's_sign": {"agree": 18, "disagree": 0}, "on_each_pair's_order": {"agree": 117, "disagree": 1, "too_close_to_tell": 35}, "mean_difference": -0.122, "mean_absolute_difference_as_percent_of_the_mean_size": 10.7, "mean_absolute_difference_in_changes_between_members_as_percent_of_their_mean_size": 29.0}, "DD-PBE0 against r²SCAN": {"on_each_member's_sign": {"agree": 18, "disagree": 0}, "on_each_pair's_order": {"agree": 116, "disagree": 1, "too_close_to_tell": 36}, "mean_difference": -0.43, "mean_absolute_difference_as_percent_of_the_mean_size": 37.6, "mean_absolute_difference_in_changes_between_members_as_percent_of_their_mean_size": 27.8}, "HISS against r²SCAN": {"on_each_member's_sign": {"agree": 18, "disagree": 0}, "on_each_pair's_order": {"agree": 109, "disagree": 11, "too_close_to_tell": 33}, "mean_difference": -0.396, "mean_absolute_difference_as_percent_of_the_mean_size": 34.6, "mean_absolute_difference_in_changes_between_members_as_percent_of_their_mean_size": 51.7}, "HSE06, relaxed against r²SCAN": {"on_each_member's_sign": {"agree": 17, "disagree": 0}, "on_each_pair's_order": {"agree": 103, "disagree": 0, "too_close_to_tell": 33}, "mean_difference": -0.162, "mean_absolute_difference_as_percent_of_the_mean_size": 14.3, "mean_absolute_difference_in_changes_between_members_as_percent_of_their_mean_size": 26.9}}}, {"quantity": "the formation energy at charge +1, in eV", "methods_and_checks": ["Plane-wave PAW DFT, in periodic amorphous cells of 52 to 72 metal atoms that a learned potential quenched and r²SCAN relaxed. r²SCAN found the structures, and the hybrids are single points there. DD-PBE0 has 1/ε∞ of exact exchange, and HISS is a double range-separated hybrid. \"HSE06, relaxed\" is no single point, but has each structure converged again in HSE06. At each charge DFT relaxed starting structures about the site, and for a full shell that stayed there a learned potential proposed more. The lowest form at the site was taken, which needn't be the lowest in the cell. Where hops were searched, it then settled, step by step, into any lower minimum that it reaches with its electrons kept, either over less than 0.2 eV or, if that minimum is no hop away, by a way no higher than its lowest hop. Values are for the settled form unless they say otherwise. H was searched throughout one sphere, of radius 3.5 Å about an O, so its forms lie at different places. At +1 it's a hydroxyl. At −1 it was searched as H⁻ on metal, and separately as a hydroxyl beside two electrons that metals trap within 4.2 Å of the H, and a level takes the lower of those in each method unless it says otherwise. That second search mostly began by drawing two metals together as the O between them made way, or by making room for a lone pair on any Sn, Sb or Ge. It had no learned potential, hops or settling, so how fast its form arises is unknown, and charge 0 wasn't started from it. A formation energy has the Fermi level at the conduction edge, counts O from ½O₂ and H from ½H₂ at rest, and has Kumagai and Oba's correction for a charge's images. A level (q/q′) is the Fermi level at which those charges tie. Levels are counted from the same method's conduction edge in the perfect cell, with its atoms at rest, so a negative one is in the gap and a positive one in the band. A site that has no such form, as one that traps nothing, has no value. A random sample of defects was repeated, across some tens of amorphous oxides of In or Sn with various other cations. From each method's conduction edge, 136 levels lay on average 0.53 eV higher in r²SCAN than in the RPA with G₀W₀'s edge, and 0.38 higher in HSE06 (20 and 14% of G₀W₀'s gap). DD-PBE0's and HISS's differed from the RPA's by 2 and 4% of it (root mean squares), though their gaps are 19 and 23% wider. None of those was a one-electron level, or that of a hydroxyl's own search. Shallow forms may ionise in a larger cell. Nothing that this method gives for defects in this film has been checked against measurements. Against six measured amorphous oxides with Sn or Mg, HSE06's gaps were on average 31% too narrow, and HISS's and DD-PBE0's 12 and 15% off (root mean squares). What follows is of the same method in oxides of In, Ga and Zn alone. We found no measured thermodynamic level or formation energy of this defect in an amorphous film, so those and their trends with composition are unchecked. r²SCAN and HSE06 make H a shallow donor in crystalline ZnO, In₂O₃ and β-Ga₂O₃, as H or muonium is observed to be, while DD-PBE0 and HISS put its (+1/−1) level 0.3 eV under β-Ga₂O₃'s conduction edge. In dense amorphous InGaZnO₄ each method makes the lowest H⁺ stabler than the lowest H⁻ up to the conduction edge, in all eight cells, and in HSE06 no neutral atom was stable at any of 58 sites, as measured carriers and muons imply. A hydroxyl beside two trapped electrons, which was searched after that check, is stabler than the cell's lowest H⁺ at the edge in one of them in DD-PBE0 and HISS, and in none in r²SCAN or HSE06. With no bar set, H⁻'s filled level there (at the 50 or so sites where it stood out from the valence band) was on average 27% shallower in HSE06 than a measured state that grows with H but may be OH's, and 3 to 6% deeper in HISS and DD-PBE0. Five of hydrogen's harmonic wavenumbers in crystalline ZnO and In₂O₃ were 5.3% from measured ones in r²SCAN (root mean square, with the stretches' anharmonicity taken out), which just misses our bar of 5%. HSE06's gap of amorphous InGaZnO₄ is 21% under measured ones, and DD-PBE0's and HISS's are 8 to 9% over."], "members": [{"member": "cell 1, site 107", "note": "Its own metals are InMg2.", "r²SCAN": -1.11, "HSE06": -1.02, "DD-PBE0": -0.7, "HISS": -0.71, "HSE06, relaxed": -0.98}, {"member": "cell 1, site 112", "note": "Its own metals are InMg2.", "r²SCAN": -1.37, "HSE06": -1.27, "DD-PBE0": -0.96, "HISS": -0.93, "HSE06, relaxed": -1.24}, {"member": "cell 1, site 78", "note": "Its own metals are In3.", "r²SCAN": -0.97, "HSE06": -0.87, "DD-PBE0": -0.55, "HISS": -0.54, "HSE06, relaxed": -0.83}, {"member": "cell 2, site 110", "note": "Its own metals are InMg2.", "r²SCAN": -1.5, "HSE06": -1.42, "DD-PBE0": -1.1, "HISS": -1.08, "HSE06, relaxed": -1.38}, {"member": "cell 2, site 135", "note": "Its own metals are In3.", "r²SCAN": -1.11, "HSE06": -1.05, "DD-PBE0": -0.73, "HISS": -0.72, "HSE06, relaxed": -1.02}, {"member": "cell 2, site 90", "note": "Its own metals are In2.", "r²SCAN": -1.36, "HSE06": -1.36, "DD-PBE0": -1.04, "HISS": -1.11, "HSE06, relaxed": -1.32}, {"member": "cell 3, site 125", "note": "Its own metals are In3.", "r²SCAN": -1.0, "HSE06": -0.82, "DD-PBE0": -0.51, "HISS": -0.42, "HSE06, relaxed": -0.78}, {"member": "cell 3, site 134", "note": "Its own metals are In2Mg.", "r²SCAN": -1.09, "HSE06": -1.14, "DD-PBE0": -0.83, "HISS": -0.96, "HSE06, relaxed": -1.08}, {"member": "cell 3, site 144", "note": "Its own metals are In2Mg.", "r²SCAN": -1.06, "HSE06": -0.97, "DD-PBE0": -0.66, "HISS": -0.61, "HSE06, relaxed": -0.91}, {"member": "cell 4, site 100", "note": "Its own metals are In3.", "r²SCAN": -1.0, "HSE06": -0.91, "DD-PBE0": -0.59, "HISS": -0.57, "HSE06, relaxed": -0.88}, {"member": "cell 4, site 144", "note": "Its own metals are In2Mg.", "r²SCAN": -1.18, "HSE06": -1.11, "DD-PBE0": -0.8, "HISS": -0.85, "HSE06, relaxed": -1.08}, {"member": "cell 4, site 82", "note": "Its own metals are In2Mg.", "r²SCAN": -0.73, "HSE06": -0.64, "DD-PBE0": -0.32, "HISS": -0.32, "HSE06, relaxed": -0.6}, {"member": "cell 5, site 129", "note": "Its own metals are In3.", "r²SCAN": -0.99, "HSE06": -1.04, "DD-PBE0": -0.73, "HISS": -0.86, "HSE06, relaxed": -1.01}, {"member": "cell 5, site 135", "note": "Its own metals are InMg2.", "r²SCAN": -1.3, "HSE06": -1.21, "DD-PBE0": -0.9, "HISS": -0.9, "HSE06, relaxed": -1.17}, {"member": "cell 5, site 78", "note": "Its own metals are InMg2.", "r²SCAN": -1.09, "HSE06": -1.1, "DD-PBE0": -0.79, "HISS": -0.87, "HSE06, relaxed": -1.07}, {"member": "cell 6, site 110", "note": "Its own metals are In2Mg.", "r²SCAN": -1.5, "HSE06": -1.37, "DD-PBE0": -1.06, "HISS": -0.95, "HSE06, relaxed": -1.34}, {"member": "cell 6, site 115", "note": "Its own metals are In2Mg.", "r²SCAN": -1.08, "HSE06": -1.09, "DD-PBE0": -0.79, "HISS": -0.91, "HSE06, relaxed": -1.05}, {"member": "cell 6, site 125", "note": "Its own metals are In3.", "r²SCAN": -1.54, "HSE06": -1.44, "DD-PBE0": -1.14, "HISS": -1.19, "HSE06, relaxed": -1.43}], "agreement": {"margin": 0.05, "all methods": {"on_each_member's_sign": {"agree": 18, "disagree": 0}, "on_each_pair's_order": {"agree": 104, "disagree": 7, "too_close_to_tell": 42}}, "HSE06 against r²SCAN": {"on_each_member's_sign": {"agree": 18, "disagree": 0}, "on_each_pair's_order": {"agree": 120, "disagree": 1, "too_close_to_tell": 32}, "mean_difference": 0.0639, "mean_absolute_difference_as_percent_of_the_mean_size": 6.6, "mean_absolute_difference_in_changes_between_members_as_percent_of_their_mean_size": 27.7}, "DD-PBE0 against r²SCAN": {"on_each_member's_sign": {"agree": 18, "disagree": 0}, "on_each_pair's_order": {"agree": 121, "disagree": 1, "too_close_to_tell": 31}, "mean_difference": 0.377, "mean_absolute_difference_as_percent_of_the_mean_size": 32.3, "mean_absolute_difference_in_changes_between_members_as_percent_of_their_mean_size": 28.2}, "HISS against r²SCAN": {"on_each_member's_sign": {"agree": 18, "disagree": 0}, "on_each_pair's_order": {"agree": 104, "disagree": 7, "too_close_to_tell": 42}, "mean_difference": 0.36, "mean_absolute_difference_as_percent_of_the_mean_size": 30.9, "mean_absolute_difference_in_changes_between_members_as_percent_of_their_mean_size": 60.0}, "HSE06, relaxed against r²SCAN": {"on_each_member's_sign": {"agree": 18, "disagree": 0}, "on_each_pair's_order": {"agree": 119, "disagree": 1, "too_close_to_tell": 33}, "mean_difference": 0.101, "mean_absolute_difference_as_percent_of_the_mean_size": 8.8, "mean_absolute_difference_in_changes_between_members_as_percent_of_their_mean_size": 27.8}}}, {"quantity": "the formation energy at charge −1, in eV", "methods_and_checks": ["Plane-wave PAW DFT, in periodic amorphous cells of 52 to 72 metal atoms that a learned potential quenched and r²SCAN relaxed. r²SCAN found the structures, and the hybrids are single points there. DD-PBE0 has 1/ε∞ of exact exchange, and HISS is a double range-separated hybrid. \"HSE06, relaxed\" is no single point, but has each structure converged again in HSE06. At each charge DFT relaxed starting structures about the site, and for a full shell that stayed there a learned potential proposed more. The lowest form at the site was taken, which needn't be the lowest in the cell. Where hops were searched, it then settled, step by step, into any lower minimum that it reaches with its electrons kept, either over less than 0.2 eV or, if that minimum is no hop away, by a way no higher than its lowest hop. Values are for the settled form unless they say otherwise. H was searched throughout one sphere, of radius 3.5 Å about an O, so its forms lie at different places. At +1 it's a hydroxyl. At −1 it was searched as H⁻ on metal, and separately as a hydroxyl beside two electrons that metals trap within 4.2 Å of the H, and a level takes the lower of those in each method unless it says otherwise. That second search mostly began by drawing two metals together as the O between them made way, or by making room for a lone pair on any Sn, Sb or Ge. It had no learned potential, hops or settling, so how fast its form arises is unknown, and charge 0 wasn't started from it. A formation energy has the Fermi level at the conduction edge, counts O from ½O₂ and H from ½H₂ at rest, and has Kumagai and Oba's correction for a charge's images. A level (q/q′) is the Fermi level at which those charges tie. Levels are counted from the same method's conduction edge in the perfect cell, with its atoms at rest, so a negative one is in the gap and a positive one in the band. A site that has no such form, as one that traps nothing, has no value. A random sample of defects was repeated, across some tens of amorphous oxides of In or Sn with various other cations. From each method's conduction edge, 136 levels lay on average 0.53 eV higher in r²SCAN than in the RPA with G₀W₀'s edge, and 0.38 higher in HSE06 (20 and 14% of G₀W₀'s gap). DD-PBE0's and HISS's differed from the RPA's by 2 and 4% of it (root mean squares), though their gaps are 19 and 23% wider. None of those was a one-electron level, or that of a hydroxyl's own search. Shallow forms may ionise in a larger cell. Nothing that this method gives for defects in this film has been checked against measurements. Against six measured amorphous oxides with Sn or Mg, HSE06's gaps were on average 31% too narrow, and HISS's and DD-PBE0's 12 and 15% off (root mean squares). What follows is of the same method in oxides of In, Ga and Zn alone. We found no measured thermodynamic level or formation energy of this defect in an amorphous film, so those and their trends with composition are unchecked. r²SCAN and HSE06 make H a shallow donor in crystalline ZnO, In₂O₃ and β-Ga₂O₃, as H or muonium is observed to be, while DD-PBE0 and HISS put its (+1/−1) level 0.3 eV under β-Ga₂O₃'s conduction edge. In dense amorphous InGaZnO₄ each method makes the lowest H⁺ stabler than the lowest H⁻ up to the conduction edge, in all eight cells, and in HSE06 no neutral atom was stable at any of 58 sites, as measured carriers and muons imply. A hydroxyl beside two trapped electrons, which was searched after that check, is stabler than the cell's lowest H⁺ at the edge in one of them in DD-PBE0 and HISS, and in none in r²SCAN or HSE06. With no bar set, H⁻'s filled level there (at the 50 or so sites where it stood out from the valence band) was on average 27% shallower in HSE06 than a measured state that grows with H but may be OH's, and 3 to 6% deeper in HISS and DD-PBE0. Five of hydrogen's harmonic wavenumbers in crystalline ZnO and In₂O₃ were 5.3% from measured ones in r²SCAN (root mean square, with the stretches' anharmonicity taken out), which just misses our bar of 5%. HSE06's gap of amorphous InGaZnO₄ is 21% under measured ones, and DD-PBE0's and HISS's are 8 to 9% over."], "members": [{"member": "cell 1, site 107", "note": "Its trapped form is shallow in r²SCAN.", "r²SCAN": 1.16, "HSE06": 1.07, "DD-PBE0": 0.77, "HISS": 0.85, "HSE06, relaxed": 1.03}, {"member": "cell 1, site 112", "note": "Its trapped form is shallow in r²SCAN.", "r²SCAN": 1.24, "HSE06": 1.16, "DD-PBE0": 0.86, "HISS": 1.08, "HSE06, relaxed": 1.12}, {"member": "cell 1, site 78", "note": "Its trapped form is shallow in r²SCAN.", "r²SCAN": 0.84, "HSE06": 0.77, "DD-PBE0": 0.46, "HISS": 0.65, "HSE06, relaxed": 0.75}, {"member": "cell 2, site 110", "r²SCAN": 1.48, "HSE06": 1.43, "DD-PBE0": 1.1, "HISS": 1.09, "HSE06, relaxed": 1.38}, {"member": "cell 2, site 135", "r²SCAN": 1.41, "HSE06": 1.02, "DD-PBE0": 0.7, "HISS": 0.58, "HSE06, relaxed": 0.98}, {"member": "cell 2, site 90", "note": "Its trapped form is shallow in r²SCAN.", "r²SCAN": 1.19, "HSE06": 1.01, "DD-PBE0": 0.7, "HISS": 0.83}, {"member": "cell 3, site 125", "r²SCAN": 1.47, "HSE06": 1.19, "DD-PBE0": 0.87, "HISS": 0.85, "HSE06, relaxed": 1.18}, {"member": "cell 3, site 134", "r²SCAN": 1.47, "HSE06": 1.19, "DD-PBE0": 0.87, "HISS": 0.85, "HSE06, relaxed": 1.18}, {"member": "cell 3, site 144", "r²SCAN": 1.02, "HSE06": 1.13, "DD-PBE0": 0.82, "HISS": 1.03, "HSE06, relaxed": 1.03}, {"member": "cell 4, site 100", "note": "Its trapped form is shallow in r²SCAN.", "r²SCAN": 0.58, "HSE06": 0.45, "DD-PBE0": 0.14, "HISS": 0.29, "HSE06, relaxed": 0.42}, {"member": "cell 4, site 144", "note": "Its trapped form is shallow in r²SCAN.", "r²SCAN": 0.63, "HSE06": 0.38, "DD-PBE0": 0.07, "HISS": 0.04, "HSE06, relaxed": 0.35}, {"member": "cell 4, site 82", "note": "Its trapped form is shallow in r²SCAN.", "r²SCAN": 1.33, "HSE06": 1.14, "DD-PBE0": 0.85, "HISS": 0.99, "HSE06, relaxed": 1.07}, {"member": "cell 5, site 129", "r²SCAN": 0.94, "HSE06": 0.75, "DD-PBE0": 0.43, "HISS": 0.49, "HSE06, relaxed": 0.68}, {"member": "cell 5, site 135", "r²SCAN": 1.59, "HSE06": 1.47, "DD-PBE0": 1.15, "HISS": 1.08, "HSE06, relaxed": 1.45}, {"member": "cell 5, site 78", "note": "Its trapped form is shallow in r²SCAN.", "r²SCAN": 1.0, "HSE06": 0.75, "DD-PBE0": 0.45, "HISS": 0.5, "HSE06, relaxed": 0.69}, {"member": "cell 6, site 110", "r²SCAN": 1.31, "HSE06": 1.22, "DD-PBE0": 0.9, "HISS": 0.85, "HSE06, relaxed": 1.18}, {"member": "cell 6, site 115", "note": "Its trapped form is shallow in r²SCAN.", "r²SCAN": 1.27, "HSE06": 1.15, "DD-PBE0": 0.85, "HISS": 1.02, "HSE06, relaxed": 1.1}, {"member": "cell 6, site 125", "note": "Its trapped form is shallow in r²SCAN.", "r²SCAN": 0.59, "HSE06": 0.47, "DD-PBE0": 0.17, "HISS": 0.33, "HSE06, relaxed": 0.4}], "agreement": {"margin": 0.05, "all methods": {"on_each_member's_sign": {"agree": 17, "disagree": 0, "too_close_to_tell": 1}, "on_each_pair's_order": {"agree": 100, "disagree": 25, "too_close_to_tell": 28}}, "HSE06 against r²SCAN": {"on_each_member's_sign": {"agree": 18, "disagree": 0}, "on_each_pair's_order": {"agree": 115, "disagree": 7, "too_close_to_tell": 31}, "mean_difference": -0.154, "mean_absolute_difference_as_percent_of_the_mean_size": 14.6, "mean_absolute_difference_in_changes_between_members_as_percent_of_their_mean_size": 33.9}, "DD-PBE0 against r²SCAN": {"on_each_member's_sign": {"agree": 18, "disagree": 0}, "on_each_pair's_order": {"agree": 112, "disagree": 7, "too_close_to_tell": 34}, "mean_difference": -0.464, "mean_absolute_difference_as_percent_of_the_mean_size": 40.7, "mean_absolute_difference_in_changes_between_members_as_percent_of_their_mean_size": 34.3}, "HISS against r²SCAN": {"on_each_member's_sign": {"agree": 17, "disagree": 0, "too_close_to_tell": 1}, "on_each_pair's_order": {"agree": 101, "disagree": 23, "too_close_to_tell": 29}, "mean_difference": -0.396, "mean_absolute_difference_as_percent_of_the_mean_size": 34.8, "mean_absolute_difference_in_changes_between_members_as_percent_of_their_mean_size": 62.3}, "HSE06, relaxed against r²SCAN": {"on_each_member's_sign": {"agree": 17, "disagree": 0}, "on_each_pair's_order": {"agree": 110, "disagree": 6, "too_close_to_tell": 20}, "mean_difference": -0.196, "mean_absolute_difference_as_percent_of_the_mean_size": 17.4, "mean_absolute_difference_in_changes_between_members_as_percent_of_their_mean_size": 31.9}}}, {"quantity": "the level (+1/−1) from the conduction edge with H⁻ alone at −1, in eV", "methods_and_checks": ["Plane-wave PAW DFT, in periodic amorphous cells of 52 to 72 metal atoms that a learned potential quenched and r²SCAN relaxed. r²SCAN found the structures, and the hybrids are single points there. DD-PBE0 has 1/ε∞ of exact exchange, and HISS is a double range-separated hybrid. \"HSE06, relaxed\" is no single point, but has each structure converged again in HSE06. At each charge DFT relaxed starting structures about the site, and for a full shell that stayed there a learned potential proposed more. The lowest form at the site was taken, which needn't be the lowest in the cell. Where hops were searched, it then settled, step by step, into any lower minimum that it reaches with its electrons kept, either over less than 0.2 eV or, if that minimum is no hop away, by a way no higher than its lowest hop. Values are for the settled form unless they say otherwise. H was searched throughout one sphere, of radius 3.5 Å about an O, so its forms lie at different places. At +1 it's a hydroxyl. At −1 it was searched as H⁻ on metal, and separately as a hydroxyl beside two electrons that metals trap within 4.2 Å of the H, and a level takes the lower of those in each method unless it says otherwise. That second search mostly began by drawing two metals together as the O between them made way, or by making room for a lone pair on any Sn, Sb or Ge. It had no learned potential, hops or settling, so how fast its form arises is unknown, and charge 0 wasn't started from it. A formation energy has the Fermi level at the conduction edge, counts O from ½O₂ and H from ½H₂ at rest, and has Kumagai and Oba's correction for a charge's images. A level (q/q′) is the Fermi level at which those charges tie. Levels are counted from the same method's conduction edge in the perfect cell, with its atoms at rest, so a negative one is in the gap and a positive one in the band. A site that has no such form, as one that traps nothing, has no value. A random sample of defects was repeated, across some tens of amorphous oxides of In or Sn with various other cations. From each method's conduction edge, 136 levels lay on average 0.53 eV higher in r²SCAN than in the RPA with G₀W₀'s edge, and 0.38 higher in HSE06 (20 and 14% of G₀W₀'s gap). DD-PBE0's and HISS's differed from the RPA's by 2 and 4% of it (root mean squares), though their gaps are 19 and 23% wider. None of those was a one-electron level, or that of a hydroxyl's own search. Shallow forms may ionise in a larger cell. Nothing that this method gives for defects in this film has been checked against measurements. Against six measured amorphous oxides with Sn or Mg, HSE06's gaps were on average 31% too narrow, and HISS's and DD-PBE0's 12 and 15% off (root mean squares). What follows is of the same method in oxides of In, Ga and Zn alone. We found no measured thermodynamic level or formation energy of this defect in an amorphous film, so those and their trends with composition are unchecked. r²SCAN and HSE06 make H a shallow donor in crystalline ZnO, In₂O₃ and β-Ga₂O₃, as H or muonium is observed to be, while DD-PBE0 and HISS put its (+1/−1) level 0.3 eV under β-Ga₂O₃'s conduction edge. In dense amorphous InGaZnO₄ each method makes the lowest H⁺ stabler than the lowest H⁻ up to the conduction edge, in all eight cells, and in HSE06 no neutral atom was stable at any of 58 sites, as measured carriers and muons imply. A hydroxyl beside two trapped electrons, which was searched after that check, is stabler than the cell's lowest H⁺ at the edge in one of them in DD-PBE0 and HISS, and in none in r²SCAN or HSE06. With no bar set, H⁻'s filled level there (at the 50 or so sites where it stood out from the valence band) was on average 27% shallower in HSE06 than a measured state that grows with H but may be OH's, and 3 to 6% deeper in HISS and DD-PBE0. Five of hydrogen's harmonic wavenumbers in crystalline ZnO and In₂O₃ were 5.3% from measured ones in r²SCAN (root mean square, with the stretches' anharmonicity taken out), which just misses our bar of 5%. HSE06's gap of amorphous InGaZnO₄ is 21% under measured ones, and DD-PBE0's and HISS's are 8 to 9% over."], "members": [{"member": "cell 1, site 107", "r²SCAN": 1.24, "HSE06": 1.13, "DD-PBE0": 0.81, "HISS": 0.78, "HSE06, relaxed": 1.09}, {"member": "cell 1, site 112", "r²SCAN": 1.77, "HSE06": 1.7, "DD-PBE0": 1.38, "HISS": 1.4, "HSE06, relaxed": 1.65}, {"member": "cell 1, site 78", "r²SCAN": 1.11, "HSE06": 1.11, "DD-PBE0": 0.79, "HISS": 0.86, "HSE06, relaxed": 1.08}, {"member": "cell 2, site 110", "r²SCAN": 1.49, "HSE06": 1.42, "DD-PBE0": 1.1, "HISS": 1.08, "HSE06, relaxed": 1.38}, {"member": "cell 2, site 135", "r²SCAN": 1.49, "HSE06": 1.33, "DD-PBE0": 1.0, "HISS": 0.89, "HSE06, relaxed": 1.29}, {"member": "cell 2, site 90", "r²SCAN": 1.43, "HSE06": 1.37, "DD-PBE0": 1.05, "HISS": 1.06, "HSE06, relaxed": 1.33}, {"member": "cell 3, site 125", "r²SCAN": 1.26, "HSE06": 1.15, "DD-PBE0": 0.84, "HISS": 0.79, "HSE06, relaxed": 1.12}, {"member": "cell 3, site 134", "r²SCAN": 1.65, "HSE06": 1.61, "DD-PBE0": 1.29, "HISS": 1.32, "HSE06, relaxed": 1.55}, {"member": "cell 3, site 144", "r²SCAN": 1.34, "HSE06": 1.22, "DD-PBE0": 0.91, "HISS": 0.82, "HSE06, relaxed": 1.19}, {"member": "cell 4, site 100", "r²SCAN": 1.17, "HSE06": 1.06, "DD-PBE0": 0.74, "HISS": 0.7, "HSE06, relaxed": 1.01}, {"member": "cell 4, site 144", "r²SCAN": 1.47, "HSE06": 1.34, "DD-PBE0": 1.02, "HISS": 0.99, "HSE06, relaxed": 1.31}, {"member": "cell 4, site 82", "r²SCAN": 1.17, "HSE06": 1.07, "DD-PBE0": 0.75, "HISS": 0.71, "HSE06, relaxed": 1.03}, {"member": "cell 5, site 129", "r²SCAN": 1.25, "HSE06": 1.23, "DD-PBE0": 0.92, "HISS": 0.97}, {"member": "cell 5, site 135", "r²SCAN": 1.45, "HSE06": 1.34, "DD-PBE0": 1.02, "HISS": 0.99, "HSE06, relaxed": 1.31}, {"member": "cell 5, site 78", "r²SCAN": 1.27, "HSE06": 1.21, "DD-PBE0": 0.89, "HISS": 0.87, "HSE06, relaxed": 1.18}, {"member": "cell 6, site 110", "r²SCAN": 1.4, "HSE06": 1.29, "DD-PBE0": 0.98, "HISS": 0.9, "HSE06, relaxed": 1.26}, {"member": "cell 6, site 115", "r²SCAN": 1.7, "HSE06": 1.63, "DD-PBE0": 1.31, "HISS": 1.36, "HSE06, relaxed": 1.58}, {"member": "cell 6, site 125", "r²SCAN": 1.43, "HSE06": 1.33, "DD-PBE0": 1.02, "HISS": 1.02, "HSE06, relaxed": 1.31}], "agreement": {"margin": 0.05, "all methods": {"on_each_member's_sign": {"agree": 18, "disagree": 0}, "on_each_pair's_order": {"agree": 106, "disagree": 9, "too_close_to_tell": 38}}, "HSE06 against r²SCAN": {"on_each_member's_sign": {"agree": 18, "disagree": 0}, "on_each_pair's_order": {"agree": 120, "disagree": 0, "too_close_to_tell": 33}, "mean_difference": -0.0861, "mean_absolute_difference_as_percent_of_the_mean_size": 6.2, "mean_absolute_difference_in_changes_between_members_as_percent_of_their_mean_size": 21.2}, "DD-PBE0 against r²SCAN": {"on_each_member's_sign": {"agree": 18, "disagree": 0}, "on_each_pair's_order": {"agree": 120, "disagree": 0, "too_close_to_tell": 33}, "mean_difference": -0.404, "mean_absolute_difference_as_percent_of_the_mean_size": 29.0, "mean_absolute_difference_in_changes_between_members_as_percent_of_their_mean_size": 21.6}, "HISS against r²SCAN": {"on_each_member's_sign": {"agree": 18, "disagree": 0}, "on_each_pair's_order": {"agree": 107, "disagree": 9, "too_close_to_tell": 37}, "mean_difference": -0.421, "mean_absolute_difference_as_percent_of_the_mean_size": 30.2, "mean_absolute_difference_in_changes_between_members_as_percent_of_their_mean_size": 46.7}, "HSE06, relaxed against r²SCAN": {"on_each_member's_sign": {"agree": 17, "disagree": 0}, "on_each_pair's_order": {"agree": 107, "disagree": 1, "too_close_to_tell": 28}, "mean_difference": -0.128, "mean_absolute_difference_as_percent_of_the_mean_size": 9.1, "mean_absolute_difference_in_changes_between_members_as_percent_of_their_mean_size": 18.4}}}, {"quantity": "the formation energy at charge −1 with H⁻ alone, in eV", "methods_and_checks": ["Plane-wave PAW DFT, in periodic amorphous cells of 52 to 72 metal atoms that a learned potential quenched and r²SCAN relaxed. r²SCAN found the structures, and the hybrids are single points there. DD-PBE0 has 1/ε∞ of exact exchange, and HISS is a double range-separated hybrid. \"HSE06, relaxed\" is no single point, but has each structure converged again in HSE06. At each charge DFT relaxed starting structures about the site, and for a full shell that stayed there a learned potential proposed more. The lowest form at the site was taken, which needn't be the lowest in the cell. Where hops were searched, it then settled, step by step, into any lower minimum that it reaches with its electrons kept, either over less than 0.2 eV or, if that minimum is no hop away, by a way no higher than its lowest hop. Values are for the settled form unless they say otherwise. H was searched throughout one sphere, of radius 3.5 Å about an O, so its forms lie at different places. At +1 it's a hydroxyl. At −1 it was searched as H⁻ on metal, and separately as a hydroxyl beside two electrons that metals trap within 4.2 Å of the H, and a level takes the lower of those in each method unless it says otherwise. That second search mostly began by drawing two metals together as the O between them made way, or by making room for a lone pair on any Sn, Sb or Ge. It had no learned potential, hops or settling, so how fast its form arises is unknown, and charge 0 wasn't started from it. A formation energy has the Fermi level at the conduction edge, counts O from ½O₂ and H from ½H₂ at rest, and has Kumagai and Oba's correction for a charge's images. A level (q/q′) is the Fermi level at which those charges tie. Levels are counted from the same method's conduction edge in the perfect cell, with its atoms at rest, so a negative one is in the gap and a positive one in the band. A site that has no such form, as one that traps nothing, has no value. A random sample of defects was repeated, across some tens of amorphous oxides of In or Sn with various other cations. From each method's conduction edge, 136 levels lay on average 0.53 eV higher in r²SCAN than in the RPA with G₀W₀'s edge, and 0.38 higher in HSE06 (20 and 14% of G₀W₀'s gap). DD-PBE0's and HISS's differed from the RPA's by 2 and 4% of it (root mean squares), though their gaps are 19 and 23% wider. None of those was a one-electron level, or that of a hydroxyl's own search. Shallow forms may ionise in a larger cell. Nothing that this method gives for defects in this film has been checked against measurements. Against six measured amorphous oxides with Sn or Mg, HSE06's gaps were on average 31% too narrow, and HISS's and DD-PBE0's 12 and 15% off (root mean squares). What follows is of the same method in oxides of In, Ga and Zn alone. We found no measured thermodynamic level or formation energy of this defect in an amorphous film, so those and their trends with composition are unchecked. r²SCAN and HSE06 make H a shallow donor in crystalline ZnO, In₂O₃ and β-Ga₂O₃, as H or muonium is observed to be, while DD-PBE0 and HISS put its (+1/−1) level 0.3 eV under β-Ga₂O₃'s conduction edge. In dense amorphous InGaZnO₄ each method makes the lowest H⁺ stabler than the lowest H⁻ up to the conduction edge, in all eight cells, and in HSE06 no neutral atom was stable at any of 58 sites, as measured carriers and muons imply. A hydroxyl beside two trapped electrons, which was searched after that check, is stabler than the cell's lowest H⁺ at the edge in one of them in DD-PBE0 and HISS, and in none in r²SCAN or HSE06. With no bar set, H⁻'s filled level there (at the 50 or so sites where it stood out from the valence band) was on average 27% shallower in HSE06 than a measured state that grows with H but may be OH's, and 3 to 6% deeper in HISS and DD-PBE0. Five of hydrogen's harmonic wavenumbers in crystalline ZnO and In₂O₃ were 5.3% from measured ones in r²SCAN (root mean square, with the stretches' anharmonicity taken out), which just misses our bar of 5%. HSE06's gap of amorphous InGaZnO₄ is 21% under measured ones, and DD-PBE0's and HISS's are 8 to 9% over."], "members": [{"member": "cell 1, site 107", "note": "Its own metals are In2.", "r²SCAN": 1.37, "HSE06": 1.24, "DD-PBE0": 0.92, "HISS": 0.85, "HSE06, relaxed": 1.2}, {"member": "cell 1, site 112", "note": "Its own metals are InMg.", "r²SCAN": 2.16, "HSE06": 2.13, "DD-PBE0": 1.81, "HISS": 1.87, "HSE06, relaxed": 2.07}, {"member": "cell 1, site 78", "note": "Its own metals are In2.", "r²SCAN": 1.25, "HSE06": 1.36, "DD-PBE0": 1.03, "HISS": 1.18, "HSE06, relaxed": 1.33}, {"member": "cell 2, site 110", "note": "Its own metals are InMg.", "r²SCAN": 1.48, "HSE06": 1.43, "DD-PBE0": 1.1, "HISS": 1.09, "HSE06, relaxed": 1.38}, {"member": "cell 2, site 135", "note": "Its own metals are In2.", "r²SCAN": 1.88, "HSE06": 1.6, "DD-PBE0": 1.27, "HISS": 1.07, "HSE06, relaxed": 1.56}, {"member": "cell 2, site 90", "note": "Its own metals are In.", "r²SCAN": 1.49, "HSE06": 1.39, "DD-PBE0": 1.06, "HISS": 1.01, "HSE06, relaxed": 1.35}, {"member": "cell 3, site 125", "note": "Its own metals are In3.", "r²SCAN": 1.52, "HSE06": 1.49, "DD-PBE0": 1.16, "HISS": 1.16, "HSE06, relaxed": 1.46}, {"member": "cell 3, site 134", "note": "Its own metals are In2.", "r²SCAN": 2.21, "HSE06": 2.08, "DD-PBE0": 1.76, "HISS": 1.68, "HSE06, relaxed": 2.03}, {"member": "cell 3, site 144", "note": "Its own metals are In2.", "r²SCAN": 1.61, "HSE06": 1.48, "DD-PBE0": 1.15, "HISS": 1.03, "HSE06, relaxed": 1.48}, {"member": "cell 4, site 100", "note": "Its own metals are In3.", "r²SCAN": 1.35, "HSE06": 1.21, "DD-PBE0": 0.89, "HISS": 0.82, "HSE06, relaxed": 1.14}, {"member": "cell 4, site 144", "note": "Its own metals are InMg.", "r²SCAN": 1.76, "HSE06": 1.57, "DD-PBE0": 1.25, "HISS": 1.12, "HSE06, relaxed": 1.54}, {"member": "cell 4, site 82", "note": "Its own metals are In2.", "r²SCAN": 1.62, "HSE06": 1.5, "DD-PBE0": 1.18, "HISS": 1.1, "HSE06, relaxed": 1.46}, {"member": "cell 5, site 129", "note": "Its own metals are In2.", "r²SCAN": 1.5, "HSE06": 1.43, "DD-PBE0": 1.11, "HISS": 1.09}, {"member": "cell 5, site 135", "note": "Its own metals are In2.", "r²SCAN": 1.59, "HSE06": 1.47, "DD-PBE0": 1.15, "HISS": 1.08, "HSE06, relaxed": 1.45}, {"member": "cell 5, site 78", "note": "Its own metals are In2.", "r²SCAN": 1.46, "HSE06": 1.32, "DD-PBE0": 0.99, "HISS": 0.87, "HSE06, relaxed": 1.29}, {"member": "cell 6, site 110", "note": "Its own metals are In3.", "r²SCAN": 1.31, "HSE06": 1.22, "DD-PBE0": 0.9, "HISS": 0.85, "HSE06, relaxed": 1.18}, {"member": "cell 6, site 115", "note": "Its own metals are In2Mg.", "r²SCAN": 2.31, "HSE06": 2.16, "DD-PBE0": 1.84, "HISS": 1.82, "HSE06, relaxed": 2.11}, {"member": "cell 6, site 125", "note": "Its own metals are In3.", "r²SCAN": 1.31, "HSE06": 1.22, "DD-PBE0": 0.9, "HISS": 0.85, "HSE06, relaxed": 1.19}], "agreement": {"margin": 0.05, "all methods": {"on_each_member's_sign": {"agree": 18, "disagree": 0}, "on_each_pair's_order": {"agree": 93, "disagree": 19, "too_close_to_tell": 41}}, "HSE06 against r²SCAN": {"on_each_member's_sign": {"agree": 18, "disagree": 0}, "on_each_pair's_order": {"agree": 119, "disagree": 4, "too_close_to_tell": 30}, "mean_difference": -0.104, "mean_absolute_difference_as_percent_of_the_mean_size": 7.2, "mean_absolute_difference_in_changes_between_members_as_percent_of_their_mean_size": 23.7}, "DD-PBE0 against r²SCAN": {"on_each_member's_sign": {"agree": 18, "disagree": 0}, "on_each_pair's_order": {"agree": 119, "disagree": 4, "too_close_to_tell": 30}, "mean_difference": -0.428, "mean_absolute_difference_as_percent_of_the_mean_size": 26.4, "mean_absolute_difference_in_changes_between_members_as_percent_of_their_mean_size": 23.5}, "HISS against r²SCAN": {"on_each_member's_sign": {"agree": 18, "disagree": 0}, "on_each_pair's_order": {"agree": 93, "disagree": 19, "too_close_to_tell": 41}, "mean_difference": -0.48, "mean_absolute_difference_as_percent_of_the_mean_size": 29.6, "mean_absolute_difference_in_changes_between_members_as_percent_of_their_mean_size": 46.1}, "HSE06, relaxed against r²SCAN": {"on_each_member's_sign": {"agree": 17, "disagree": 0}, "on_each_pair's_order": {"agree": 109, "disagree": 4, "too_close_to_tell": 23}, "mean_difference": -0.145, "mean_absolute_difference_as_percent_of_the_mean_size": 9.5, "mean_absolute_difference_in_changes_between_members_as_percent_of_their_mean_size": 24.1}}}, {"quantity": "the energy at charge −1 of the hydroxyl beside trapped electrons, over H⁻'s, in eV", "methods_and_checks": ["Plane-wave PAW DFT, in periodic amorphous cells of 52 to 72 metal atoms that a learned potential quenched and r²SCAN relaxed. r²SCAN found the structures, and the hybrids are single points there. DD-PBE0 has 1/ε∞ of exact exchange, and HISS is a double range-separated hybrid. \"HSE06, relaxed\" is no single point, but has each structure converged again in HSE06. At each charge DFT relaxed starting structures about the site, and for a full shell that stayed there a learned potential proposed more. The lowest form at the site was taken, which needn't be the lowest in the cell. Where hops were searched, it then settled, step by step, into any lower minimum that it reaches with its electrons kept, either over less than 0.2 eV or, if that minimum is no hop away, by a way no higher than its lowest hop. Values are for the settled form unless they say otherwise. H was searched throughout one sphere, of radius 3.5 Å about an O, so its forms lie at different places. At +1 it's a hydroxyl. At −1 it was searched as H⁻ on metal, and separately as a hydroxyl beside two electrons that metals trap within 4.2 Å of the H, and a level takes the lower of those in each method unless it says otherwise. That second search mostly began by drawing two metals together as the O between them made way, or by making room for a lone pair on any Sn, Sb or Ge. It had no learned potential, hops or settling, so how fast its form arises is unknown, and charge 0 wasn't started from it. A formation energy has the Fermi level at the conduction edge, counts O from ½O₂ and H from ½H₂ at rest, and has Kumagai and Oba's correction for a charge's images. A level (q/q′) is the Fermi level at which those charges tie. Levels are counted from the same method's conduction edge in the perfect cell, with its atoms at rest, so a negative one is in the gap and a positive one in the band. A site that has no such form, as one that traps nothing, has no value. A random sample of defects was repeated, across some tens of amorphous oxides of In or Sn with various other cations. From each method's conduction edge, 136 levels lay on average 0.53 eV higher in r²SCAN than in the RPA with G₀W₀'s edge, and 0.38 higher in HSE06 (20 and 14% of G₀W₀'s gap). DD-PBE0's and HISS's differed from the RPA's by 2 and 4% of it (root mean squares), though their gaps are 19 and 23% wider. None of those was a one-electron level, or that of a hydroxyl's own search. Shallow forms may ionise in a larger cell. Nothing that this method gives for defects in this film has been checked against measurements. Against six measured amorphous oxides with Sn or Mg, HSE06's gaps were on average 31% too narrow, and HISS's and DD-PBE0's 12 and 15% off (root mean squares). What follows is of the same method in oxides of In, Ga and Zn alone. We found no measured thermodynamic level or formation energy of this defect in an amorphous film, so those and their trends with composition are unchecked. r²SCAN and HSE06 make H a shallow donor in crystalline ZnO, In₂O₃ and β-Ga₂O₃, as H or muonium is observed to be, while DD-PBE0 and HISS put its (+1/−1) level 0.3 eV under β-Ga₂O₃'s conduction edge. In dense amorphous InGaZnO₄ each method makes the lowest H⁺ stabler than the lowest H⁻ up to the conduction edge, in all eight cells, and in HSE06 no neutral atom was stable at any of 58 sites, as measured carriers and muons imply. A hydroxyl beside two trapped electrons, which was searched after that check, is stabler than the cell's lowest H⁺ at the edge in one of them in DD-PBE0 and HISS, and in none in r²SCAN or HSE06. With no bar set, H⁻'s filled level there (at the 50 or so sites where it stood out from the valence band) was on average 27% shallower in HSE06 than a measured state that grows with H but may be OH's, and 3 to 6% deeper in HISS and DD-PBE0. Five of hydrogen's harmonic wavenumbers in crystalline ZnO and In₂O₃ were 5.3% from measured ones in r²SCAN (root mean square, with the stretches' anharmonicity taken out), which just misses our bar of 5%. HSE06's gap of amorphous InGaZnO₄ is 21% under measured ones, and DD-PBE0's and HISS's are 8 to 9% over."], "members": [{"member": "cell 1, site 107", "note": "Its trapped form is shallow in r²SCAN.", "r²SCAN": -0.21, "HSE06": -0.17, "DD-PBE0": -0.15, "HSE06, relaxed": -0.17}, {"member": "cell 1, site 112", "note": "Its trapped form is shallow in r²SCAN.", "r²SCAN": -0.91, "HSE06": -0.97, "DD-PBE0": -0.95, "HISS": -0.79, "HSE06, relaxed": -0.94}, {"member": "cell 1, site 78", "note": "Its trapped form is shallow in r²SCAN.", "r²SCAN": -0.41, "HSE06": -0.58, "DD-PBE0": -0.57, "HISS": -0.53, "HSE06, relaxed": -0.58}, {"member": "cell 2, site 110", "r²SCAN": 0.45, "HSE06": 0.37, "DD-PBE0": 0.39, "HISS": 0.54, "HSE06, relaxed": 0.37}, {"member": "cell 2, site 135", "r²SCAN": -0.47, "HSE06": -0.59, "DD-PBE0": -0.57, "HISS": -0.49, "HSE06, relaxed": -0.58}, {"member": "cell 2, site 90", "note": "Its trapped form is shallow in r²SCAN.", "r²SCAN": -0.3, "HSE06": -0.38, "DD-PBE0": -0.36, "HISS": -0.18}, {"member": "cell 3, site 125", "r²SCAN": -0.04, "HSE06": -0.3, "DD-PBE0": -0.3, "HISS": -0.31, "HSE06, relaxed": -0.27}, {"member": "cell 3, site 134", "r²SCAN": -0.74, "HSE06": -0.89, "DD-PBE0": -0.89, "HISS": -0.83, "HSE06, relaxed": -0.85}, {"member": "cell 3, site 144", "r²SCAN": -0.59, "HSE06": -0.35, "DD-PBE0": -0.33, "HISS": 0.15, "HSE06, relaxed": -0.45}, {"member": "cell 4, site 100", "note": "Its trapped form is shallow in r²SCAN.", "r²SCAN": -0.77, "HSE06": -0.76, "DD-PBE0": -0.75, "HISS": -0.53, "HSE06, relaxed": -0.72}, {"member": "cell 4, site 144", "note": "Its trapped form is shallow in r²SCAN.", "r²SCAN": -1.13, "HSE06": -1.19, "DD-PBE0": -1.18, "HISS": -1.08, "HSE06, relaxed": -1.19}, {"member": "cell 4, site 82", "note": "Its trapped form is shallow in r²SCAN.", "r²SCAN": -0.29, "HSE06": -0.36, "DD-PBE0": -0.33, "HISS": -0.11, "HSE06, relaxed": -0.39}, {"member": "cell 5, site 129", "r²SCAN": -0.56, "HSE06": -0.67, "DD-PBE0": -0.68, "HISS": -0.6}, {"member": "cell 5, site 135", "note": "Its trapped form is shallow in r²SCAN.", "r²SCAN": 0.34, "HSE06": 0.32, "DD-PBE0": 0.35, "HISS": 0.58, "HSE06, relaxed": 0.3}, {"member": "cell 5, site 78", "note": "Its trapped form is shallow in r²SCAN.", "r²SCAN": -0.46, "HSE06": -0.57, "DD-PBE0": -0.55, "HISS": -0.37, "HSE06, relaxed": -0.59}, {"member": "cell 6, site 110", "note": "Its trapped form is shallow in r²SCAN.", "r²SCAN": 0.2, "HSE06": 0.1, "DD-PBE0": 0.11, "HISS": 0.24}, {"member": "cell 6, site 115", "note": "Its trapped form is shallow in r²SCAN.", "r²SCAN": -1.04, "HSE06": -1.01, "DD-PBE0": -0.99, "HISS": -0.8, "HSE06, relaxed": -1.01}, {"member": "cell 6, site 125", "note": "Its trapped form is shallow in r²SCAN.", "r²SCAN": -0.72, "HSE06": -0.75, "DD-PBE0": -0.73, "HISS": -0.52, "HSE06, relaxed": -0.78}]}, {"quantity": "the barrier of the lowest hop found at charge +1 (the proton moves to another O), in eV", "methods_and_checks": ["Plane-wave PAW DFT, in periodic amorphous cells of 52 to 72 metal atoms that a learned potential quenched and r²SCAN relaxed. r²SCAN found the structures, and the hybrids are single points there. DD-PBE0 has 1/ε∞ of exact exchange, and HISS is a double range-separated hybrid. \"HSE06, relaxed\" is no single point, but has each structure converged again in HSE06. At each charge DFT relaxed starting structures about the site, and for a full shell that stayed there a learned potential proposed more. The lowest form at the site was taken, which needn't be the lowest in the cell. Where hops were searched, it then settled, step by step, into any lower minimum that it reaches with its electrons kept, either over less than 0.2 eV or, if that minimum is no hop away, by a way no higher than its lowest hop. Values are for the settled form unless they say otherwise. H was searched throughout one sphere, of radius 3.5 Å about an O, so its forms lie at different places. At +1 it's a hydroxyl. At −1 it was searched as H⁻ on metal, and separately as a hydroxyl beside two electrons that metals trap within 4.2 Å of the H, and a level takes the lower of those in each method unless it says otherwise. That second search mostly began by drawing two metals together as the O between them made way, or by making room for a lone pair on any Sn, Sb or Ge. It had no learned potential, hops or settling, so how fast its form arises is unknown, and charge 0 wasn't started from it. A hop moves an O or H by over 1.5 Å to another site, or changes what an H is bonded to. It keeps any trapped electrons at every minimum and saddle on its way, and in r²SCAN has a barrier back of at least 0.15 eV. Its barrier is r²SCAN's highest saddle over the start, with no zero-point energy or correction for images. Where it has several, those within 0.1 eV of that one were tested too, and some lower ones, as where its prefactor is large. Its rate adds the waiting time over any of them that lengthens the wait by a quarter or more in some method. An untested one may still be the slowest. A rate is along that one way, and counts no time in any minimum but the start. A hop's end may fall further. A single hop may be undone, so these aren't the activation energies of diffusion. A hop is a site's lowest of its sort in r²SCAN, even where the defect would sooner ionise. A site has no value where none of that sort was converged, and may have none where its search suggests a lower one, so those that have one needn't be typical. Nor has it one in a method in which the hop is shallow, with a filled level at its start or a counted saddle over the conduction edge or within 0.3 eV of it. A random sample of defects was repeated, across some tens of amorphous oxides of In or Sn with various other cations. Against the RPA at the same structures, 227 barriers differed by 14% of their mean in r²SCAN, 8% in HSE06, 7% in DD-PBE0 and 18% in HISS (root mean squares). On average r²SCAN's were 7% lower, and HISS's 7% higher. The following tests are of the same methods in amorphous In–Ga–Zn oxides, and not in this film. Converged again in cells eight times as large, in r²SCAN at the lower cutoff, 61 barriers moved by 0.10 eV (root mean square; 12% of their mean), and most where the defect rearranges the film widely. Nine more had saddles whose filled level lay over r²SCAN's conduction edge or within 0.3 eV of it, and at least four of those ionised. Even with their electrons kept at the defect, the nine fell by 25% on average (17% in HSE06 at those structures), and two by over 75%. Nothing that this method gives for defects in this film has been checked against measurements. Against six measured amorphous oxides with Sn or Mg, HSE06's gaps were on average 31% too narrow, and HISS's and DD-PBE0's 12 and 15% off (root mean squares). What follows is of the same method in oxides of In, Ga and Zn alone. We found no measurement of single hops in a film, or of H⁻'s, so only H⁺'s long-range diffusion was tested. For H⁺ in crystalline In₂O₃, HSE06's diffusivity at 450 °C was 6 times the measured one, within our bar of 30 times, but its activation energy was 44% (0.21 eV) too high, which misses our bar of 25%. In amorphous InGaZnO₄, HSE06's diffusivity (a geometric mean of eight cells) was off from four measured ones by a factor of 12 (from the logarithms' root mean square), within the bar of 30, being about 12 times too low at 100 °C and 19 times too high at 400. Its activation energy was 54% (0.44 eV) over the slope through those four, which misses the bar of 25%, and the other methods' were 46 to 68% over. The search was widened after the first comparison, in which HSE06 had a factor of 14 and 61%. The four are from one study, by way of a later paper's figure, of films rich in H whose ratio we took to be 1:1:1, and don't lie on one line: deuterium's slope up to 200 °C is 0.89 eV, and H's from 300 °C is 1.29. In crystalline ZnO, where we set no bar as measured slopes disagree, HSE06's diffusivity at 300 °C was about 85 times two measured ones, which traps may lower. Models of films' anneals and transistors' drift that were built on like calculations have missed their tests against measurements."], "members": [{"member": "cell 1, site 107", "note": "Its own metals are InMg2.", "r²SCAN": 0.66, "HSE06": 0.69, "DD-PBE0": 0.7, "HISS": 0.75, "HSE06, relaxed": 0.68}, {"member": "cell 1, site 112", "note": "Its own metals are InMg2.", "r²SCAN": 0.73, "HSE06": 0.72, "DD-PBE0": 0.73, "HISS": 0.74, "HSE06, relaxed": 0.73}, {"member": "cell 1, site 78", "note": "Its own metals are In3.", "r²SCAN": 0.76, "HSE06": 0.79, "DD-PBE0": 0.8, "HISS": 0.84, "HSE06, relaxed": 0.8}, {"member": "cell 2, site 110", "note": "Its own metals are InMg2.", "r²SCAN": 0.89, "HSE06": 0.89, "DD-PBE0": 0.89, "HISS": 0.84, "HSE06, relaxed": 0.89}, {"member": "cell 2, site 135", "note": "Its own metals are In3.", "r²SCAN": 0.66, "HSE06": 0.61, "DD-PBE0": 0.6, "HISS": 0.56, "HSE06, relaxed": 0.6}, {"member": "cell 2, site 90", "note": "Its own metals are In2.", "r²SCAN": 0.54, "HSE06": 0.51, "DD-PBE0": 0.52, "HISS": 0.53, "HSE06, relaxed": 0.51}, {"member": "cell 3, site 125", "note": "Its own metals are In3.", "r²SCAN": 0.6, "HSE06": 0.55, "DD-PBE0": 0.56, "HISS": 0.56, "HSE06, relaxed": 0.56}, {"member": "cell 3, site 134", "note": "Its own metals are In2Mg.", "r²SCAN": 0.51, "HSE06": 0.69, "DD-PBE0": 0.69, "HISS": 0.92, "HSE06, relaxed": 0.68}, {"member": "cell 3, site 144", "note": "Its own metals are In2Mg.", "r²SCAN": 0.73, "HSE06": 0.83, "DD-PBE0": 0.83, "HISS": 0.95, "HSE06, relaxed": 0.79}, {"member": "cell 4, site 100", "note": "Its own metals are In3.", "r²SCAN": 0.62, "HSE06": 0.6, "DD-PBE0": 0.6, "HISS": 0.56, "HSE06, relaxed": 0.61}, {"member": "cell 4, site 144", "note": "Its own metals are In2Mg.", "r²SCAN": 0.26, "HSE06": 0.2, "DD-PBE0": 0.2, "HISS": 0.21, "HSE06, relaxed": 0.19}, {"member": "cell 4, site 82", "note": "Its own metals are In2Mg.", "r²SCAN": 0.57, "HSE06": 0.5, "DD-PBE0": 0.5, "HISS": 0.44}, {"member": "cell 5, site 129", "note": "Its own metals are In3.", "r²SCAN": 0.41, "HSE06": 0.55, "DD-PBE0": 0.56, "HISS": 0.71, "HSE06, relaxed": 0.55}, {"member": "cell 5, site 135", "note": "Its own metals are InMg2.", "r²SCAN": 0.51, "HSE06": 0.59, "DD-PBE0": 0.6, "HISS": 0.73, "HSE06, relaxed": 0.58}, {"member": "cell 5, site 78", "note": "Its own metals are InMg2.", "r²SCAN": 0.41, "HSE06": 0.56, "DD-PBE0": 0.57, "HISS": 0.76, "HSE06, relaxed": 0.56}, {"member": "cell 6, site 115", "note": "Its own metals are In2Mg.", "r²SCAN": 0.51, "HSE06": 0.56, "DD-PBE0": 0.56, "HISS": 0.67, "HSE06, relaxed": 0.54}, {"member": "cell 6, site 125", "note": "Its own metals are In3.", "r²SCAN": 0.44, "HSE06": 0.5, "DD-PBE0": 0.51, "HISS": 0.65, "HSE06, relaxed": 0.52}], "agreement": {"margin": 0.05, "all methods": {"on_each_member's_sign": {"agree": 17, "disagree": 0}, "on_each_pair's_order": {"agree": 67, "disagree": 33, "too_close_to_tell": 36}}, "HSE06 against r²SCAN": {"on_each_member's_sign": {"agree": 17, "disagree": 0}, "on_each_pair's_order": {"agree": 85, "disagree": 7, "too_close_to_tell": 44}, "mean_difference": 0.0312, "mean_absolute_difference_as_percent_of_the_mean_size": 11.3, "mean_absolute_difference_in_changes_between_members_as_percent_of_their_mean_size": 50.8}, "DD-PBE0 against r²SCAN": {"on_each_member's_sign": {"agree": 17, "disagree": 0}, "on_each_pair's_order": {"agree": 82, "disagree": 8, "too_close_to_tell": 46}, "mean_difference": 0.0359, "mean_absolute_difference_as_percent_of_the_mean_size": 11.7, "mean_absolute_difference_in_changes_between_members_as_percent_of_their_mean_size": 52.1}, "HISS against r²SCAN": {"on_each_member's_sign": {"agree": 17, "disagree": 0}, "on_each_pair's_order": {"agree": 67, "disagree": 33, "too_close_to_tell": 36}, "mean_difference": 0.0947, "mean_absolute_difference_as_percent_of_the_mean_size": 25.4, "mean_absolute_difference_in_changes_between_members_as_percent_of_their_mean_size": 108.5}, "HSE06, relaxed against r²SCAN": {"on_each_member's_sign": {"agree": 16, "disagree": 0}, "on_each_pair's_order": {"agree": 78, "disagree": 3, "too_close_to_tell": 39}, "mean_difference": 0.0344, "mean_absolute_difference_as_percent_of_the_mean_size": 10.5, "mean_absolute_difference_in_changes_between_members_as_percent_of_their_mean_size": 46.1}}}, {"quantity": "the barrier of the lowest hop found at charge −1 (H moves among the metals), in eV", "methods_and_checks": ["Plane-wave PAW DFT, in periodic amorphous cells of 52 to 72 metal atoms that a learned potential quenched and r²SCAN relaxed. r²SCAN found the structures, and the hybrids are single points there. DD-PBE0 has 1/ε∞ of exact exchange, and HISS is a double range-separated hybrid. \"HSE06, relaxed\" is no single point, but has each structure converged again in HSE06. At each charge DFT relaxed starting structures about the site, and for a full shell that stayed there a learned potential proposed more. The lowest form at the site was taken, which needn't be the lowest in the cell. Where hops were searched, it then settled, step by step, into any lower minimum that it reaches with its electrons kept, either over less than 0.2 eV or, if that minimum is no hop away, by a way no higher than its lowest hop. Values are for the settled form unless they say otherwise. H was searched throughout one sphere, of radius 3.5 Å about an O, so its forms lie at different places. At +1 it's a hydroxyl. At −1 it was searched as H⁻ on metal, and separately as a hydroxyl beside two electrons that metals trap within 4.2 Å of the H, and a level takes the lower of those in each method unless it says otherwise. That second search mostly began by drawing two metals together as the O between them made way, or by making room for a lone pair on any Sn, Sb or Ge. It had no learned potential, hops or settling, so how fast its form arises is unknown, and charge 0 wasn't started from it. A hop moves an O or H by over 1.5 Å to another site, or changes what an H is bonded to. It keeps any trapped electrons at every minimum and saddle on its way, and in r²SCAN has a barrier back of at least 0.15 eV. Its barrier is r²SCAN's highest saddle over the start, with no zero-point energy or correction for images. Where it has several, those within 0.1 eV of that one were tested too, and some lower ones, as where its prefactor is large. Its rate adds the waiting time over any of them that lengthens the wait by a quarter or more in some method. An untested one may still be the slowest. A rate is along that one way, and counts no time in any minimum but the start. A hop's end may fall further. A single hop may be undone, so these aren't the activation energies of diffusion. A hop is a site's lowest of its sort in r²SCAN, even where the defect would sooner ionise. A site has no value where none of that sort was converged, and may have none where its search suggests a lower one, so those that have one needn't be typical. Nor has it one in a method in which the hop is shallow, with a filled level at its start or a counted saddle over the conduction edge or within 0.3 eV of it. A random sample of defects was repeated, across some tens of amorphous oxides of In or Sn with various other cations. Against the RPA at the same structures, 227 barriers differed by 14% of their mean in r²SCAN, 8% in HSE06, 7% in DD-PBE0 and 18% in HISS (root mean squares). On average r²SCAN's were 7% lower, and HISS's 7% higher. The following tests are of the same methods in amorphous In–Ga–Zn oxides, and not in this film. Converged again in cells eight times as large, in r²SCAN at the lower cutoff, 61 barriers moved by 0.10 eV (root mean square; 12% of their mean), and most where the defect rearranges the film widely. Nine more had saddles whose filled level lay over r²SCAN's conduction edge or within 0.3 eV of it, and at least four of those ionised. Even with their electrons kept at the defect, the nine fell by 25% on average (17% in HSE06 at those structures), and two by over 75%. Nothing that this method gives for defects in this film has been checked against measurements. Against six measured amorphous oxides with Sn or Mg, HSE06's gaps were on average 31% too narrow, and HISS's and DD-PBE0's 12 and 15% off (root mean squares). What follows is of the same method in oxides of In, Ga and Zn alone. We found no measurement of single hops in a film, or of H⁻'s, so only H⁺'s long-range diffusion was tested. For H⁺ in crystalline In₂O₃, HSE06's diffusivity at 450 °C was 6 times the measured one, within our bar of 30 times, but its activation energy was 44% (0.21 eV) too high, which misses our bar of 25%. In amorphous InGaZnO₄, HSE06's diffusivity (a geometric mean of eight cells) was off from four measured ones by a factor of 12 (from the logarithms' root mean square), within the bar of 30, being about 12 times too low at 100 °C and 19 times too high at 400. Its activation energy was 54% (0.44 eV) over the slope through those four, which misses the bar of 25%, and the other methods' were 46 to 68% over. The search was widened after the first comparison, in which HSE06 had a factor of 14 and 61%. The four are from one study, by way of a later paper's figure, of films rich in H whose ratio we took to be 1:1:1, and don't lie on one line: deuterium's slope up to 200 °C is 0.89 eV, and H's from 300 °C is 1.29. In crystalline ZnO, where we set no bar as measured slopes disagree, HSE06's diffusivity at 300 °C was about 85 times two measured ones, which traps may lower. Models of films' anneals and transistors' drift that were built on like calculations have missed their tests against measurements."], "members": [{"member": "cell 1, site 107", "note": "Its own metals are In2. In r²SCAN it would probably ionise first.", "r²SCAN": 1.13, "HSE06": 1.11, "DD-PBE0": 1.11, "HISS": 1.15, "HSE06, relaxed": 1.11}, {"member": "cell 1, site 112", "note": "Its own metals are InMg. In r²SCAN it would probably ionise first.", "HSE06": 0.3, "DD-PBE0": 0.31, "HISS": 0.31, "HSE06, relaxed": 0.31}, {"member": "cell 1, site 78", "note": "Its own metals are In2.", "r²SCAN": 0.4, "HSE06": 0.43, "DD-PBE0": 0.44, "HISS": 0.47, "HSE06, relaxed": 0.42}, {"member": "cell 2, site 110", "note": "Its own metals are InMg. In r²SCAN it would probably ionise first.", "r²SCAN": 1.84, "HSE06": 1.78, "DD-PBE0": 1.8, "HISS": 1.91, "HSE06, relaxed": 1.8}, {"member": "cell 2, site 135", "note": "Its own metals are In2.", "r²SCAN": 0.28, "HSE06": 0.43, "DD-PBE0": 0.43, "HISS": 0.63, "HSE06, relaxed": 0.44}, {"member": "cell 2, site 90", "note": "Its own metals are In. In r²SCAN it would probably ionise first.", "r²SCAN": 0.95, "HSE06": 0.98, "DD-PBE0": 0.99, "HISS": 1.1, "HSE06, relaxed": 0.99}, {"member": "cell 3, site 125", "note": "Its own metals are In3. In r²SCAN it would probably ionise first.", "HSE06": 0.89, "DD-PBE0": 0.89, "HISS": 0.78, "HSE06, relaxed": 0.88}, {"member": "cell 3, site 134", "note": "Its own metals are In2. In r²SCAN it would probably ionise first.", "HSE06": 0.6, "DD-PBE0": 0.6, "HISS": 0.62, "HSE06, relaxed": 0.59}, {"member": "cell 3, site 144", "note": "Its own metals are In2.", "r²SCAN": 0.46, "HSE06": 0.51, "DD-PBE0": 0.51, "HISS": 0.62, "HSE06, relaxed": 0.48}, {"member": "cell 4, site 144", "note": "Its own metals are InMg. In r²SCAN it would probably ionise first.", "r²SCAN": 0.6, "HSE06": 0.63, "DD-PBE0": 0.63, "HISS": 0.66, "HSE06, relaxed": 0.62}, {"member": "cell 4, site 82", "note": "Its own metals are In2.", "r²SCAN": 0.69, "HSE06": 0.61, "DD-PBE0": 0.62, "HISS": 0.62, "HSE06, relaxed": 0.62}, {"member": "cell 5, site 135", "note": "Its own metals are In2.", "r²SCAN": 0.38, "HSE06": 0.33, "DD-PBE0": 0.33, "HISS": 0.28, "HSE06, relaxed": 0.33}, {"member": "cell 5, site 78", "note": "Its own metals are In2.", "r²SCAN": 0.71, "HSE06": 0.69, "DD-PBE0": 0.69, "HISS": 0.74}, {"member": "cell 6, site 110", "note": "Its own metals are In3.", "r²SCAN": 0.73, "HSE06": 0.65, "DD-PBE0": 0.64, "HISS": 0.55, "HSE06, relaxed": 0.64}, {"member": "cell 6, site 115", "note": "Its own metals are In2Mg.", "r²SCAN": 0.22, "HISS": 0.04, "HSE06, relaxed": 0.1}, {"member": "cell 6, site 125", "note": "Its own metals are In3.", "r²SCAN": 0.73, "HSE06": 0.64, "DD-PBE0": 0.64, "HISS": 0.55, "HSE06, relaxed": 0.64}]}, {"quantity": "the barrier of the lowest hop found at charge −1 (from H on metal to a hydroxyl), in eV", "methods_and_checks": ["Plane-wave PAW DFT, in periodic amorphous cells of 52 to 72 metal atoms that a learned potential quenched and r²SCAN relaxed. r²SCAN found the structures, and the hybrids are single points there. DD-PBE0 has 1/ε∞ of exact exchange, and HISS is a double range-separated hybrid. \"HSE06, relaxed\" is no single point, but has each structure converged again in HSE06. At each charge DFT relaxed starting structures about the site, and for a full shell that stayed there a learned potential proposed more. The lowest form at the site was taken, which needn't be the lowest in the cell. Where hops were searched, it then settled, step by step, into any lower minimum that it reaches with its electrons kept, either over less than 0.2 eV or, if that minimum is no hop away, by a way no higher than its lowest hop. Values are for the settled form unless they say otherwise. H was searched throughout one sphere, of radius 3.5 Å about an O, so its forms lie at different places. At +1 it's a hydroxyl. At −1 it was searched as H⁻ on metal, and separately as a hydroxyl beside two electrons that metals trap within 4.2 Å of the H, and a level takes the lower of those in each method unless it says otherwise. That second search mostly began by drawing two metals together as the O between them made way, or by making room for a lone pair on any Sn, Sb or Ge. It had no learned potential, hops or settling, so how fast its form arises is unknown, and charge 0 wasn't started from it. A hop moves an O or H by over 1.5 Å to another site, or changes what an H is bonded to. It keeps any trapped electrons at every minimum and saddle on its way, and in r²SCAN has a barrier back of at least 0.15 eV. Its barrier is r²SCAN's highest saddle over the start, with no zero-point energy or correction for images. Where it has several, those within 0.1 eV of that one were tested too, and some lower ones, as where its prefactor is large. Its rate adds the waiting time over any of them that lengthens the wait by a quarter or more in some method. An untested one may still be the slowest. A rate is along that one way, and counts no time in any minimum but the start. A hop's end may fall further. A single hop may be undone, so these aren't the activation energies of diffusion. A hop is a site's lowest of its sort in r²SCAN, even where the defect would sooner ionise. A site has no value where none of that sort was converged, and may have none where its search suggests a lower one, so those that have one needn't be typical. Nor has it one in a method in which the hop is shallow, with a filled level at its start or a counted saddle over the conduction edge or within 0.3 eV of it. A random sample of defects was repeated, across some tens of amorphous oxides of In or Sn with various other cations. Against the RPA at the same structures, 227 barriers differed by 14% of their mean in r²SCAN, 8% in HSE06, 7% in DD-PBE0 and 18% in HISS (root mean squares). On average r²SCAN's were 7% lower, and HISS's 7% higher. The following tests are of the same methods in amorphous In–Ga–Zn oxides, and not in this film. Converged again in cells eight times as large, in r²SCAN at the lower cutoff, 61 barriers moved by 0.10 eV (root mean square; 12% of their mean), and most where the defect rearranges the film widely. Nine more had saddles whose filled level lay over r²SCAN's conduction edge or within 0.3 eV of it, and at least four of those ionised. Even with their electrons kept at the defect, the nine fell by 25% on average (17% in HSE06 at those structures), and two by over 75%. Nothing that this method gives for defects in this film has been checked against measurements. Against six measured amorphous oxides with Sn or Mg, HSE06's gaps were on average 31% too narrow, and HISS's and DD-PBE0's 12 and 15% off (root mean squares). What follows is of the same method in oxides of In, Ga and Zn alone. We found no measurement of single hops in a film, or of H⁻'s, so only H⁺'s long-range diffusion was tested. For H⁺ in crystalline In₂O₃, HSE06's diffusivity at 450 °C was 6 times the measured one, within our bar of 30 times, but its activation energy was 44% (0.21 eV) too high, which misses our bar of 25%. In amorphous InGaZnO₄, HSE06's diffusivity (a geometric mean of eight cells) was off from four measured ones by a factor of 12 (from the logarithms' root mean square), within the bar of 30, being about 12 times too low at 100 °C and 19 times too high at 400. Its activation energy was 54% (0.44 eV) over the slope through those four, which misses the bar of 25%, and the other methods' were 46 to 68% over. The search was widened after the first comparison, in which HSE06 had a factor of 14 and 61%. The four are from one study, by way of a later paper's figure, of films rich in H whose ratio we took to be 1:1:1, and don't lie on one line: deuterium's slope up to 200 °C is 0.89 eV, and H's from 300 °C is 1.29. In crystalline ZnO, where we set no bar as measured slopes disagree, HSE06's diffusivity at 300 °C was about 85 times two measured ones, which traps may lower. Models of films' anneals and transistors' drift that were built on like calculations have missed their tests against measurements."], "members": [{"member": "cell 1, site 78", "note": "Its own metals are In2.", "r²SCAN": 0.9, "HSE06": 0.81, "DD-PBE0": 0.83, "HISS": 0.89, "HSE06, relaxed": 0.81}, {"member": "cell 6, site 110", "note": "Its own metals are In3. This hop was found by the search from another site of its cell, which reached the same start.", "HSE06": 0.5, "DD-PBE0": 0.5, "HISS": 0.55}, {"member": "cell 6, site 125", "note": "Its own metals are In3.", "HSE06": 0.5, "DD-PBE0": 0.5, "HISS": 0.55}], "agreement": {"margin": 0.05, "all methods": {"on_each_member's_sign": {"agree": 3, "disagree": 0}, "on_each_pair's_order": {"agree": 2, "disagree": 0, "too_close_to_tell": 1}}, "DD-PBE0 against HSE06": {"on_each_member's_sign": {"agree": 3, "disagree": 0}, "on_each_pair's_order": {"agree": 2, "disagree": 0, "too_close_to_tell": 1}, "mean_difference": 0.00667, "mean_absolute_difference_as_percent_of_the_mean_size": 1.1, "mean_absolute_difference_in_changes_between_members_as_percent_of_their_mean_size": 6.5}, "HISS against HSE06": {"on_each_member's_sign": {"agree": 3, "disagree": 0}, "on_each_pair's_order": {"agree": 2, "disagree": 0, "too_close_to_tell": 1}, "mean_difference": 0.06, "mean_absolute_difference_as_percent_of_the_mean_size": 9.9, "mean_absolute_difference_in_changes_between_members_as_percent_of_their_mean_size": 9.7}}}]}